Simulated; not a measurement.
{"formula": "Y2Ni2Sn", "space_group": "Immm", "property": "electric field gradients and quadrupole couplings", "method": {"name": "r²SCAN", "program": "our DFT code", "known_error": "In our tests on 74 crystals, 83 quadrupole couplings of various elements lay typically 10% from the measured ones, and within 25% four times in five, though small ones can be far off."}, "notes": ["The gradients are for atoms at rest. Vzz is the tensor's principal value of largest size. A coupling is the size of eQVzz/h, for the isotope's tabulated quadrupole moment Q (Stone, IAEA, INDC(NDS)-0833, 2021).", "Spin–orbit coupling is left out, which can move the gradients at and beside Sn. In our tests it moved some heavy elements' by next to nothing, and Bi's in Bi₂Se₃ by over half.", "The gradient at Ni is less sure than the known error says. In our repeats of gradients over 0.3 × 10²¹ V/m² that passed our other checks, our DFT code's and VASP's sizes differed by over a quarter at 17 of 48 sites of Ni and 12 of 44 of Ir, against 4% of all others."], "caution": "Some of these results are doubtful; see the notes after them.", "values": {"sites": {"Y": {"Vzz_1e21_V_per_m2": 4.12, "asymmetry": 0.14}, "Ni": {"Vzz_1e21_V_per_m2": 5.68, "asymmetry": 0.62, "Vzz_axis": "along c", "isotope": "61Ni", "quadrupole_coupling_size_MHz": 22.2, "highest_NQR_line_MHz": 11.8}, "Sn": {"Vzz_1e21_V_per_m2": 2.19, "asymmetry": 0.61}}}, "structure": {"cell": {"a": 4.267, "b": 5.593, "c": 8.313}, "sites": [["Y", "4i", 0, 0, 0.2972], ["Ni", "4g", 0, 0.2881, 0], ["Sn", "2b", 0, 0.5, 0.5]], "relaxed_in": "r²SCAN", "starting_structure": "a calculated one from the Materials Project"}, "ground_state": {"method": "r²SCAN", "program": "our DFT code", "energy_above_hull_meV_per_atom": 19, "magnetic_order": "none"}, "notes_on_the_results": {"notes": ["By Löwdin's projections, Ni's d orbitals hold 8.92 electrons, and dxy + dx²−y² − (dxz + dyz)/2 − dz² is −0.02, with z along the axis of Vzz. These counts move charge from anions to cations, so they compare only between sites with like neighbours, and to about 0.03 electron. A positive imbalance makes Vzz more positive, but uneven p orbitals, which aren't counted, often outweigh it.", "At Y and Sn, a coarser mesh of k-points may change the gradient by up to a quarter, or by 0.04 × 10²¹ V/m² where it is small."]}, "run_times": {"this_property": ["Our DFT code, r²SCAN single point with electric field gradients (5 atoms, 4,000 k-points): 18 s on 16 vCPUs (Intel Xeon).", "Our DFT code, r²SCAN single point with electric field gradients (5 atoms, 1,944 k-points): 16 s on 4 vCPUs (AMD EPYC).", "Our DFT code, r²SCAN single point (5 atoms, 864 k-points): 22 s on 4 vCPUs (Intel Xeon).", "Together these used 7.3 vCPU-minutes."]}}